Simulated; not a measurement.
{"material": "amorphous Y₇₃Si₁₅Zr₁₂ oxynitride with 27% N", "family": "amorphous high-κ oxides", "design": {"base": "Y", "second": "Zr", "second_percent": 12, "third": "Si", "third_percent": 15, "fourth": null, "fourth_percent": 0, "nitrogen": 27}, "nominal_atomic_percent": {"N": 15.94, "O": 43.09, "Si": 6.15, "Y": 29.91, "Zr": 4.92}, "method": "One cell of this glass, which learned potentials quenched from the melt and DFT then relaxed. One cell's values scatter about the glass's. Springs kept the hot anions from pairing. So fast a quench leaves more disorder than a real glass has, and the composition may really crystallise or unmix. VASP then calculated the cells in r²SCAN+rVV10 at one k-point, without spin. A cell counts as relaxed if no force is over 0.15 eV/Å. A learned potential proposes how the ions follow a strain or a field, and directions in which it slides are pinned. That can leave one cell's modulus a fifth too high. The moduli are Voigt's averages, an upper bound. Neighbours are counted within 1.32 times the cation's usual distance to its three nearest anions, and their means are over the cations. The mean bond length averages each kind of bond's median. The formation energy is from the elements' crystals and molecules, whose runs had their own cutoff and k-meshes, with no correction. The electrons' responses are plain r²SCAN's. The spectrum is of independent electrons on a finer mesh, with the empty bands raised by HSE06's shift. Tauc's line is fitted where α is 30,000 to 200,000 per cm, and no gap is given where it ends well below the cells' lowest transitions. The index is at 633 nm, from ε∞ in a finite field, with that spectrum's dispersion.", "check_against_measurements": {"summary": "Against measurements on dense films and bulk glasses of oxides and oxynitrides, this method's mean error, and its root-mean-square error in a change, were: density 1% low and 5% (45 cases); Young's modulus 18% low and 21% (29 cases); index 1% high and 3% (34 cases); dielectric constant κ 3% low and 37% (76 cases); Tauc gap 13% low and 23% (31 cases, and 1 with no value). Over amorphous materials of all sorts, they were 1% high and 2% for 50 bond lengths, and 1% high and 13% for 53 coordination numbers. No formation energy or thermal conductivity was compared.", "properties": {"density": {"bar": "met", "least_change_taken_as_resolved": "12%"}, "Young's modulus": {"bar": "missed, with an error in a change of 21% (23% among films), against a bar of 11% and 64% for predicting no change", "least_change_taken_as_resolved": "26%"}, "refractive index": {"bar": "missed, with an error in a change of 4.1% among films, against a bar of 3.5% and 19% for predicting no change", "least_change_taken_as_resolved": "7%"}, "dielectric constant κ": {"bar": "missed, with an error in a change of 37% (45% among films), against a bar of 15% and 90% for predicting no change", "least_change_taken_as_resolved": "57%"}, "Tauc gap": {"bar": "missed, with an error in a change of 23%, against a bar of 9% and 39% for predicting no change", "least_change_taken_as_resolved": "26%"}, "mean bond length": {"bar": "missed, with an error in a change of 2.7% among films, against a bar of 2% and 22% for predicting no change", "least_change_taken_as_resolved": "4%"}, "mean coordination number": {"bar": "missed, with an error in a change of 13% (15% among films), against a bar of 10% and 69% for predicting no change", "least_change_taken_as_resolved": "17%"}}}, "atoms_in_the_cell": {"N": 16, "O": 43, "Si": 6, "Y": 30, "Zr": 5}, "density_g_per_cm3": 4.915, "youngs_modulus_gpa": 115.297, "mean_coordination": 5.732, "mean_bond_length_angstrom": 2.239, "formation_energy_ev_per_atom": -3.126, "static_dielectric_constant": 17.08, "refractive_index": 2.117, "tauc_gap_ev": 3.965, "bulk_modulus_gpa": 94.377, "shear_modulus_gpa": 44.468, "electronic_dielectric_constant": 4.294, "hse06_gap_between_levels_at_gamma_ev": 3.473, "failures": [], "structure_from_the_learned_potential": {"cubic_cell_side_angstrom": 11.221, "positions_angstrom": {"N": [[1.446, 10.206, 4.972], [2.465, 5.993, 9.758], [4.882, 3.188, 7.887], [1.846, 2.123, 10.53], [0.954, 3.892, 8.552], [11.119, 1.335, 8.511], [8.64, 9.951, 1.65], [0.758, 7.488, 4.754], [10.034, 9.403, 4.138], [4.169, 9.865, 5.428], [9.326, 9.889, 7.181], [8.801, 8.006, 10.812], [3.095, 7.263, 6.482], [2.016, 4.931, 5.09], [10.226, 3.749, 2.522], [9.962, 6.931, 1.904]], "O": [[1.161, 9.14, 2.592], [4.171, 7.975, 11.025], [7.491, 4.308, 8.347], [4.135, 8.017, 3.054], [3.5, 9.209, 8.644], [4.057, 2.294, 4.988], [7.203, 3.968, 2.597], [6.606, 0.84, 5.765], [5.494, 1.947, 2.011], [7.875, 1.322, 8.396], [4.234, 5.569, 1.285], [0.237, 7.62, 10.817], [0.532, 2.017, 5.171], [6.632, 3.713, 5.493], [6.401, 9.169, 0.483], [9.657, 3.81, 5.357], [1.389, 5.394, 1.849], [0.782, 9.482, 7.973], [6.248, 8.23, 8.996], [5.539, 5.797, 7.14], [9.405, 1.147, 5.68], [4.584, 2.85, 10.773], [8.174, 1.229, 3.316], [9.141, 6.627, 4.531], [3.359, 0.104, 2.699], [10.517, 2.897, 10.692], [7.723, 2.293, 0.001], [5.388, 11.128, 8.521], [5.019, 5.538, 4.245], [5.529, 0.319, 11.117], [2.492, 0.29, 7.324], [2.664, 2.875, 2.355], [3.098, 10.609, 10.987], [7.16, 5.695, 0.417], [5.415, 5.277, 9.61], [6.888, 7.405, 3.258], [9.87, 5.594, 10.693], [0.451, 6.145, 6.86], [10.956, 10.698, 10.713], [0.187, 1.228, 2.527], [9.549, 7.103, 8.299], [8.123, 10.421, 10.14], [7.051, 8.889, 5.811]], "Si": [[0.515, 2.582, 9.505], [10.038, 7.054, 0.243], [5.883, 4.556, 8.208], [1.724, 6.504, 5.793], [8.007, 9.344, 0.18], [0.484, 9.048, 4.149]], "Y": [[5.587, 7.312, 1.439], [2.316, 6.97, 0.422], [9.374, 1.084, 9.893], [10.145, 9.14, 9.179], [10.899, 10.497, 1.644], [11.159, 0.102, 6.613], [10.979, 5.679, 3.444], [4.164, 7.069, 8.717], [0.423, 3.822, 6.397], [3.658, 1.275, 0.802], [6.065, 1.758, 9.515], [8.089, 2.625, 6.716], [4.287, 4.352, 5.919], [3.145, 4.924, 3.034], [8.837, 4.136, 0.85], [6.181, 2.21, 4.008], [7.348, 5.304, 4.209], [7.15, 9.896, 7.848], [9.938, 7.773, 6.234], [4.52, 0.76, 6.637], [2.226, 1.469, 3.997], [0.33, 5.966, 9.059], [1.684, 11.117, 9.421], [8.235, 10.684, 5.04], [7.679, 6.468, 9.539], [3.135, 3.853, 9.488], [7.14, 0.655, 1.339], [0.767, 3.129, 1.255], [5.245, 7.794, 5.117], [5.737, 4.064, 0.851]], "Zr": [[8.778, 8.13, 2.992], [2.59, 9.362, 6.781], [3.129, 9.651, 3.635], [4.797, 9.792, 10.24], [10.005, 2.226, 3.89]]}}, "structure_relaxed_by_dft": {"cubic_cell_side_angstrom": 11.241, "positions_angstrom": {"N": [[1.449, 10.202, 4.989], [2.471, 6.009, 9.768], [4.896, 3.18, 7.903], [1.855, 2.123, 10.556], [0.947, 3.908, 8.591], [11.144, 1.344, 8.527], [8.656, 9.977, 1.638], [0.745, 7.49, 4.767], [10.053, 9.419, 4.125], [4.181, 9.885, 5.425], [9.348, 9.93, 7.182], [8.821, 8.014, 10.838], [3.095, 7.272, 6.498], [2.012, 4.939, 5.102], [10.247, 3.757, 2.53], [9.993, 6.969, 1.92]], "O": [[1.174, 9.153, 2.601], [4.172, 7.989, 11.038], [7.5, 4.293, 8.375], [4.123, 8.03, 3.042], [3.521, 9.229, 8.646], [4.067, 2.309, 5.003], [7.206, 3.988, 2.599], [6.632, 0.851, 5.789], [5.505, 1.953, 2.02], [7.886, 1.317, 8.406], [4.231, 5.573, 1.281], [0.24, 7.634, 10.839], [0.55, 2.027, 5.188], [6.651, 3.728, 5.496], [6.416, 9.173, 0.475], [9.683, 3.815, 5.363], [1.382, 5.413, 1.855], [0.781, 9.496, 7.985], [6.269, 8.244, 9.013], [5.555, 5.798, 7.166], [9.439, 1.155, 5.695], [4.599, 2.846, 10.793], [8.194, 1.244, 3.333], [9.147, 6.642, 4.526], [3.36, 0.115, 2.704], [10.532, 2.886, 10.717], [7.738, 2.279, 0.006], [5.394, 11.15, 8.54], [5.025, 5.552, 4.25], [5.546, 0.313, 11.145], [2.499, 0.279, 7.332], [2.667, 2.892, 2.353], [3.105, 10.628, 10.996], [7.167, 5.695, 0.411], [5.412, 5.276, 9.632], [6.885, 7.437, 3.253], [9.887, 5.605, 10.726], [0.446, 6.155, 6.879], [10.969, 10.71, 10.725], [0.196, 1.226, 2.541], [9.545, 7.125, 8.307], [8.137, 10.419, 10.13], [7.066, 8.91, 5.819]], "Si": [[0.521, 2.582, 9.533], [10.06, 7.069, 0.254], [5.889, 4.551, 8.23], [1.72, 6.513, 5.808], [8.023, 9.357, 0.169], [0.483, 9.049, 4.156]], "Y": [[5.584, 7.321, 1.431], [2.316, 6.98, 0.424], [9.393, 1.075, 9.899], [10.165, 9.15, 9.19], [10.929, 10.507, 1.643], [11.2, 0.116, 6.63], [10.987, 5.688, 3.461], [4.178, 7.086, 8.741], [0.416, 3.82, 6.427], [3.667, 1.275, 0.803], [6.087, 1.758, 9.541], [8.103, 2.626, 6.726], [4.297, 4.375, 5.928], [3.14, 4.947, 3.041], [8.853, 4.135, 0.842], [6.191, 2.22, 4.022], [7.354, 5.326, 4.211], [7.165, 9.926, 7.865], [9.944, 7.786, 6.245], [4.526, 0.767, 6.654], [2.233, 1.491, 3.993], [0.331, 5.978, 9.079], [1.685, 11.127, 9.439], [8.273, 10.706, 5.068], [7.692, 6.479, 9.556], [3.15, 3.872, 9.524], [7.151, 0.656, 1.359], [0.773, 3.144, 1.252], [5.265, 7.826, 5.103], [5.739, 4.067, 0.86]], "Zr": [[8.789, 8.16, 2.988], [2.592, 9.37, 6.791], [3.128, 9.674, 3.634], [4.811, 9.812, 10.26], [10.034, 2.227, 3.902]]}}, "run_times": ["melt and quench on the learned potential PET-MAD-S 1.6 (with VASP's single points, to correct its pressure), 6 runs (100 to 103 atoms): 5,520 to 8,518 s each on 4 vCPUs (AMD EPYC).", "r²SCAN+rVV10 relaxation in VASP, 6 runs (100 to 103 atoms): 313 to 604 s each on 16 vCPUs (AMD EPYC, Intel Xeon).", "r²SCAN response to a field in VASP, 4 runs (100 atoms): 1,880 to 3,879 s each on 16 vCPUs (AMD EPYC).", "r²SCAN+rVV10 force constants in VASP, 4 runs (100 atoms): 503 to 810 s each on 16 vCPUs (AMD EPYC, Intel Xeon).", "r²SCAN+rVV10 elastic constants in VASP, 6 runs (100 to 103 atoms): 657 to 1,345 s each on 16 vCPUs (AMD EPYC, Intel Xeon).", "HSE06 levels in VASP, 4 runs (100 atoms): 234 to 467 s each on 16 vCPUs (AMD EPYC, Intel Xeon).", "r²SCAN optical spectrum in VASP, 4 runs (100 atoms): 674 to 1,181 s each on 16 vCPUs (AMD EPYC)."]}